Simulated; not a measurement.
{"formula": "CaMgSi", "space_group": "Pnma", "property": "relaxed structure and ground state", "method": {"name": "vdW-DF-cx", "program": "VASP 6.6.1", "in_general": "The crystal is relaxed with density functional theory in VASP, a plane-wave PAW code, using vdW-DF-cx, a nonlocal van der Waals functional, with spin. DFT starts from a learned potential's guess (PET-MAD or PET-OMat) where that lies near the starting structure, and from the starting structure too where the guess goes far. A few collinear magnetic orders are tried wherever a moment survives, and the relaxation keeps the starting symmetry unless such an order lowers it. All this is at 0 K, for perfectly ordered crystals, without zero-point energy, spin–orbit coupling or a Hubbard U. VASP gives the energies, forces and stresses, and our own optimiser moves the atoms and the cell, with the stress corrected for the finite cutoff."}, "values": {"volume_Å3_per_atom": 22.48, "density_g_per_cm3": 2.28, "formation_energy_eV_per_atom": -0.49, "band_gap_eV": 0.0, "magnetic_order": "none"}, "structure": {"cell": {"a": 7.41, "b": 4.41, "c": 8.257}, "sites": [["Ca", "4c", 0.0192, 0.25, 0.1808], ["Mg", "4c", 0.1452, 0.25, 0.5636], ["Si", "4c", 0.2686, 0.25, 0.8841]], "relaxed_in": "vdW-DF-cx", "starting_structure": "a measured one from the Crystallography Open Database", "before_relaxation": {"space_group": "Pnma", "cell": {"a": 7.475, "b": 4.427, "c": 8.315}, "sites": [["Ca", "4c", 0.0194, 0.25, 0.1808], ["Mg", "4c", 0.1442, 0.25, 0.5638], ["Si", "4c", 0.2707, 0.25, 0.8856]]}}, "measured": ["Measured at an unlisted temperature: a = 7.475 Å, b = 4.427 Å and c = 8.315 Å (Whalen et al., Chemistry of Materials, 2010; COD 4000954). The relaxed volume is 1.9% smaller. In the measured cell, the relaxed fractional coordinates put every atom within 0.02 Å of its measured place."], "notes_on_the_results": {"notes": ["Relaxed CaMgSi: space group Pnma, 12 atoms in the primitive cell, 22.48 Å³ per atom, 2.28 g/cm³", "Neighbours: Ca has 5 Si (1 at 3.07, 2 at 3.11 and 2 at 3.19 Å), 6 Mg at 3.29 to 3.46 Å and 2 Ca at 3.72 Å. Mg has 4 Si (2 at 2.73, 1 at 2.80 and 1 at 2.82 Å), 2 Mg at 3.26 Å and 6 Ca at 3.29 to 3.46 Å. Si has 4 Mg (2 at 2.73, 1 at 2.80 and 1 at 2.82 Å) and 5 Ca (1 at 3.07, 2 at 3.11 and 2 at 3.19 Å).", "Formation energy: −0.490 eV per atom, from fcc Ca (space group Fm-3m), hcp Mg (space group P6_3/mmc) and Si (space group Fd-3m).", "Magnetism: no moments survive from a start with parallel spins.", "Band gap (vdW-DF-cx): none, as the valence and conduction bands overlap, by at least 0.07 eV. The density of states at the Fermi level, averaged over about 0.1 eV, is 0.04 per eV per atom."]}, "run_times": {"this_calculation": ["VASP, vdW-DF-cx single point, 2 runs (12 atoms): 67 s (24 k-points, spin-polarised, light settings) and 2.4 min (168 k-points) on 16 vCPUs (AMD EPYC).", "The learned potential PET-OMat, finite-difference Hessian to precondition DFT's relaxation (12 atoms): 13 s on 4 vCPUs (AMD EPYC).", "VASP, vdW-DF-cx relaxation (12 atoms, 72 k-points, 3 steps): 3.3 min on 16 vCPUs (Intel Xeon).", "VASP, vdW-DF-cx single point with band energies (12 atoms, 168 k-points, bands at 413 k-points): 8.5 min on 16 vCPUs (Intel Xeon).", "Together these used 4.1 vCPU-hours."]}}